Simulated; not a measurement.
{"formula": "Ti4InBiN2", "space_group": "P-6m2", "property": "optical response and colour of a metal", "method": {"name": "r²SCAN", "program": "dft", "known_error": "In our tests on 21 metals, its reflectance near 633 nm missed the measured one by 4 percentage points in the median, but by 19 to 28 in copper, TiN and AuAl₂, and in an earlier test by 38 in VN."}, "notes": ["The spectrum is that of independent particles, without local fields or spin–orbit coupling. The free electrons' damping isn't calculated, but taken as 0.1 eV. The transitions between bands are smeared by 0.1 eV, and their lifetimes, which would smooth peaks and dips, are left out.", "A reflectance is a flat surface's at normal incidence, and the colour is that of its mirror reflection in daylight. They and ε are means over polarisations. The film is free-standing and has that mean ε, and the sunlight is AM1.5G. The sphere is far smaller than the wavelength, and a value for a range is a mean over photon energy. The dip is the lowest clear local minimum from 390 to 750 nm, and its place is only rough.", "The lowest plasmon is taken as the first energy at which ε₁ rises through zero with an ε₂ under 2, or under 5 if that zero is sharp. The strongest peak of energy loss can lie far higher. Over 8 eV ε₁ often grazes zero, so the plasmon can be many eV wide, and another zero could have counted. Its energy hasn't been tested against measurement."], "structure": {"cell": {"a": 3.212, "c": 13.424}, "sites": [["Ti", "2g", 0, 0, 0.3275], ["Ti", "2h", "1/3", "2/3", 0.1776], ["In", "1a", 0, 0, 0], ["Bi", "1d", "1/3", "2/3", 0.5], ["N", "2i", "2/3", "1/3", 0.2525]], "relaxed_in": "r²SCAN", "starting_structure": "a calculated one from the Open Quantum Materials Database"}, "values": {"unscreened_plasma_energy_of_free_electrons_eV": 4.17, "least_unscreened_plasma_energy_over_polarisations_eV": 2.02, "polarisation_of_plasmon_and_onset": "across c", "lowest_plasmon_eV": 14.75, "interband_onset_eV": null, "reflectance_percent": {"450 nm": 51, "550 nm": 51, "633 nm": 57, "650 nm": 58}, "permittivity_at_633_nm": {"ε1": -2.8, "ε2": 19}, "dip_in_reflectance": {"wavelength_nm": 530, "reflectance_percent": 51}, "interband_ε2": {"0.5 eV": 45, "0.75 eV": 41, "1 eV": 42, "1.25 eV": 30, "1.5 eV": 29, "2 eV": 18, "3 eV": 11, "5 eV": 13}, "plasmonic_quality_−ε1/ε2_at_633_nm": 0.15, "colour_CIELAB": {"L*": 78, "a*": 2, "b*": 1, "C*": 2}, "sunlight_absorbed_by_an_opaque_piece_percent": 41, "daylight_through_a_10_nm_film_percent": 25, "width_of_hyperbolic_range_eV": 0.0, "absorption_of_a_small_sphere_in_water_um2_per_um3": {"400 to 700 nm": 17, "700 to 1350 nm": 4.6}, "mean_interband_ε2_from_800_to_2500_nm": 37}, "ground_state": {"method": "r²SCAN", "program": "dft", "energy_above_hull_meV_per_atom": 110, "magnetic_order": "none"}, "notes_on_the_results": {"notes": ["The free electrons' plasma energy is 4.17 eV (4.9 across c and 2.0 along c). The plasmon is given for light polarised across c, where the crystal conducts best. That polarisation's ε₁ first rises through zero at 4.35 eV, but with an ε₂ of 11 that is too damped to count as a plasmon. The lowest zero that is sharp, or has little loss, is the plasmon at 14.75 eV.", "Up to 8 eV, the mean ε₂ of the transitions between bands has local peaks of 13 at 4.5 eV and 7.3 at 6.7 eV. For light polarised across c, the ε₂ of the transitions between bands is already over 1 at 0.3 eV, the lowest energy that is looked at, so no onset is given. A clear window, in which it stays under 1 just above the plasmon, is looked for only where the plasmon lies under 5 eV.", "At 633 nm, by axis, ε is −5.8 + 18i across c and 3.3 + 21i along c. Depending on the polarisation, it reflects 59% across c and 52% along c, a contrast of 7 points.", "The absorption of a small sphere of it in water has no strong, clear peak between 0.5 and 5 eV, but rises to 47 μm² per μm³ by 5 eV. The sphere's plasmon needs ε₁ near −3.5 and a small ε₂.", "From 3.11 eV to 4.35 eV, ε₁ is negative for one polarisation and positive for another, and that is the widest of several such stretches. But to count as hyperbolic it has to be larger in size than ε₂ in both, and no such range is 0.05 eV wide. Within that stretch it comes nearest at 3.64 eV, where ε is −1.3 + 12i across c and 3.4 + 8.5i along c."]}, "run_times": {"this_property": ["r²SCAN single point with independent-particle optics (8 atoms, 784 k-points, 102 bands, k·p interpolation between the k-points): 67 s on 4 vCPUs (AMD EPYC)."]}}